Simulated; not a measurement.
{"formula": "CoPdPt3", "space_group": "C2/m", "property": "magnetic moments under pressure", "method": {"name": "r²SCAN, from cells of slightly less and more volume with the shape and atoms relaxed, at 0 K", "program": "dft", "known_error": "In our tests of r²SCAN on three strongly magnetic metals, the net moment's fall with pressure was within 12% of the measured one in two of them, but three times too small in YFe₂, and in 29 crystals whose d ln m/d ln V was 1 or more, another meta-GGA found no magnetic order in half, and typically differed by a factor of two in the rest."}, "notes": ["The values leave out spin–orbit coupling.", "The remaining notes are on the crystal's structure and ground state.", "r²SCAN puts the magnetic metals Cr, Fe and Co too low in energy beside many of their compounds, so one that has been made can seem unstable, most of all where that element is among its competing phases.", "r²SCAN can give a metal moments that are too large, or that the real one lacks, and can choose the wrong order."], "caution": "The crystal's structure or ground state is in some doubt; see the notes after the results.", "structure": {"cell": {"a": 19.565, "b": 2.738, "c": 5.508, "beta": 98.59}, "sites": [["Co", "4i", 0.0987, 0, 0.0492], ["Pd", "4i", 0.3034, 0, 0.6546], ["Pt", "4i", 0.1002, 0, 0.5569], ["Pt", "4i", 0.3014, 0, 0.144], ["Pt", "4i", 0.4982, 0, 0.758]], "relaxed_in": "r²SCAN", "starting_structure": "a calculated one from the Alexandria database"}, "values": {"log_moment_slope_with_log_volume": 0.3, "hydrostatic_bulk_modulus_GPa": 227}, "ground_state": {"method": "r²SCAN", "program": "dft", "energy_above_hull_meV_per_atom": 33, "magnetic_order": "antiferromagnetic", "kind_of_order_is_decided_in_this_method": false}, "notes_on_the_results": {"notes": ["With 2% less and more volume (steps of 0.02 in ln V), and the shape and atoms relaxed, in the same magnetic order, the pressure changes by +4.78 and −4.29 GPa, which is a bulk modulus of 227 GPa. Each 1% of volume changes a by 0.36%, b by 0.30% and c by 0.35%, and the angles too.", "The integral of the spin density's size, which is 0.60 μB per atom, changes by −0.61% when squeezed and by +0.59% when stretched, so d ln m/d ln V is 0.30.", "The remaining notes are on the crystal's structure and ground state.", "The magnetic order is undecided, since the lowest states are too close to rank with confidence."]}, "run_times": {"this_property": ["r²SCAN relaxation in a fixed cell, 9 runs (20 atoms, 400 k-points, spin-polarised): from 49 s (2 steps) to 3.3 min (4 steps) on 16 vCPUs, summing to 16 min."]}}